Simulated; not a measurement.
{"formula": "BaPd2", "space_group": "Fd-3m", "property": "orbital make-up of the electronic states", "method": {"name": "r²SCAN, with Löwdin's projections of the states", "program": "our DFT code", "known_error": "In our tests on 61 crystals, our DFT code and VASP agreed within 0.05 eV on a centre and 1 point on a share nine times in ten, but another choice of orbitals often changes a share by 10 to 60% of itself, and typically moves a centre by 0.1 eV, or by 0.3 for an early metal's d and 0.7 for a metal's p."}, "notes": ["Our DFT code projects the states on free atoms' orbitals, made orthogonal by Löwdin's method, and our own script averages over energy, so counts and shares are approximate.", "A shell's centre is the mean energy of the middle 80% of its filled states, over all its element's atoms, and its marks are the means around their 10% and 90% points. Its count includes its share of the bonds, so a formally empty shell has one too.", "Energies are from the Fermi level, and states are counted down to −12 eV, or −17 for Ba 5p. A shell may have gaps between its marks, so its centre is a mean and needn't be a level. Weight in a distant band can pull a mark far out, and the centre too.", "Densities of states are of both spins, and are converged to about 5%, except beside narrow peaks and in dips. Those at the Fermi level are averaged over about 0.1 eV, so beside a steep edge they take in its tail.", "The rest of the states lies in shells that aren't named, such as most elements' outer s, or in no orbital, as between the atoms. Most metals' empty p shells aren't projected on, so their neighbours' counts and shares take in part of that weight.", "The empty d shell of Ba is projected on for the shares, and not for the counts.", "The d shell of Ba is wide enough to take in part of the neighbours' states, so its weight at the Fermi level can be too high.", "These states are calculated without spin–orbit coupling, which would split Ba 5p."], "values": {"filled_shells": {"Ba 5p": {"electrons_per_atom": 5.9, "centre_eV": -14.12, "lower_mark_eV": -14.9, "upper_mark_eV": -12.9}, "Pd 4d": {"electrons_per_atom": 9.5, "centre_eV": -2.85, "lower_mark_eV": -4.1, "upper_mark_eV": -1.6}}, "states_at_the_fermi_level_per_eV_per_atom": 0.19, "mean_states_per_eV_per_atom_in_ranges_from_the_fermi_level": {"−1.5 to 0 eV": 0.39, "−0.3 to 0 eV": 0.073, "0 to 0.3 eV": 0.55, "0 to 1.5 eV": 0.54}, "shares_at_the_fermi_level_percent": {"Ba 5d": 41, "Pd 4d": 22, "the rest": 36}, "states_at_the_fermi_level_per_eV_per_atom_of_its_element": {"Ba 5d": 0.23, "Pd 4d": 0.063}}, "structure": {"origin_choice": 2, "cell": {"a": 8.013}, "sites": [["Ba", "8a", 0.125, 0.125, 0.125], ["Pd", "16d", 0.5, 0.5, 0.5]], "relaxed_in": "r²SCAN", "starting_structure": "a calculated one from the Materials Project"}, "ground_state": {"method": "r²SCAN", "program": "our DFT code", "energy_above_hull_meV_per_atom": 0, "magnetic_order": "none"}, "notes_on_the_results": {"notes": ["Within 1.5 eV of the Fermi level the density of states, per eV and atom and averaged over about 0.1 eV, is highest (1.22) at +1.35 eV. Within 1.5 eV of the Fermi level it is lowest (0.049) at −0.25 eV."]}, "run_times": {"this_property": ["Our DFT code, r²SCAN single point with density of states, 2 runs (6 atoms, 8×8×8 k-mesh, 14×14×14 k-mesh for the density of states): 9 s each on 4 vCPUs (AMD EPYC).", "Of these, the runs added for the analysis of the shells used 36 vCPU-seconds.", "Of these, the runs added for the analysis of the Fermi level used 36 vCPU-seconds."]}}